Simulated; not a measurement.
{"film": "Mo", "face": "Mo(110)", "precursor": "Mo(N(CH3)2)4", "co_reactants": ["SiH4"], "about": "A calculated cycle of thermal atomic layer deposition (ALD), in growth on one face of the film itself, so it says nothing of nucleation on another material. Its values are calculated, and use a measurement only where they say so. The precursor and the process may never have been tried, and volatility wasn't calculated. * marks an adsorbed species, (g) a gas and (s) a solid. Formulas show which atoms are joined, and no multiple bonds.", "caveat": "In rev-vdW-DF2's tests of this slab with Cl, CO and an adatom, a finer k-mesh than the energies' moved an energy of adsorption by up to 0.03 eV (1.5%), a wider cell (where the site was the same) by 0.02 eV (0.8%), and more held layers by 0.02 eV (0.9%), where the percentages are of those energies' mean size.", "series": ["Thermal ALD on Mo(110) with SiH4, in which the metal's precursor changes", "Thermal ALD on Mo(110) from Mo(N(CH3)2)4, in which the co-reactant changes", "Thermal ALD from Mo(N(CH3)2)4 and SiH4, in which the film or its face changes"], "conditions": "Mo(N(CH3)2)4 at 10 Pa for 2 s, then SiH4 at 100 Pa for 10 s, each followed by 5 s in vacuum.", "method": {"slab": "The slab was cut from the crystal at rev-vdW-DF2's lattice (a = 3.149 Å), and is 6.7 Å thick, with its lowest 50% of atoms held.", "dft": "Plane-wave PAW DFT in our DFT code. Each adsorbed fragment and each step was calculated alone on a slab about 11 to 14 Å wide. Learned potentials proposed poses and paths, and rev-vdW-DF2 gave the structures and the adsorbates' harmonic vibrations. r²SCAN+rVV10, optB88-vdW and RPBE are single points on those. optB88-vdW is close kin to rev-vdW-DF2, so their agreement shows little. RPBE has no dispersion, and can leave a molecule unbound on those structures, which acts as a false barrier to its landing, so its kinetics means little for bulky precursors.", "network": "The steps were listed by rule: the loss of each ligand, the scissions of small fragments, chosen transfers of H and of ligands, and the ways to volatile products. A step outside that list may be faster. A metal complex or silane that any of our cycles doses is taken only in the pose in which it lands, even where a step makes it on the face. Some have a form that is lower by 0.2 to about 2 eV, so such a step can be far too slow. A larger ligand breaks down only by the one or two routes that a rough search with the learned potential PET-MAD found easiest, and takes H in one order. That choice matters: for one Ru precursor, adding other cycles' carbon fragments cut the growth 7 to 600 times, and the precursor's own deposition thousands of times.", "rates": "Harmonic transition-state theory, on the adsorbates' own modes less a saddle's lowest, with those under 50 cm⁻¹ raised to that, and ideal gases with their full entropy. There's no tunnelling, and equivalent paths count once. Diffusion and a molecule's landing in its adsorbed state are assumed to have no barrier. An atom joins or leaves a solid, with no barrier, as a bare adatom. On a flat face a lone one usually lies well above the solid, so the last ligand may leave more easily at a real step or island. A metal atom can also do so with one of the face's O, as at a kink, and in a further run with one halogen. Either can give etching, which may or may not be real. Where DFT's layers of a compound film's own elements, or of Al or Zn, gather into islands, atoms also pass straight between those and the solids, which can speed etching as well as growth, though a step's values are a lone adatom's. Other atoms first have to leave theirs.", "simulation": "Our own mean-field rate equations, with 15 sites a nm² and nothing fitted to measurements, ran from the clean face for up to 100 cycles. Residues can go on building up for thousands, so even a growth that isn't marked as still changing may later fall, or stop. By-products never return, one with a metal, Si or B but no C or H leaves no faster than its vapour pressure in that functional allows (where it isn't also a reactant, and the calculated solids and 100 Pa of O2 can make it up; RPBE's is often many powers of ten above the others', and can give false etching), and the face keeps its structure. In a cycle, residues stay on top and block the face, and a solid that their chemical potentials favour is only noted. The precursor was also run by itself, on the steps that all its cycles on this face share, and once more with its metal's carbides, nitrides, oxides and phosphides free to grow and one atomic layer of the film within reach. Any carbon of its own can also become graphite, with no barrier, in a third such run, and in no other. In those three its own O, and its N except on a nitride, are crowded as its other fragments are. No other solid has a surface of its own, so the model can miss the growth of an oxide that ends a real window. The cycles ended sooner only where they repeated exactly, or were very slow to integrate. Any others are marked as still changing if their deposit varied by over 5% plus 0.005 atoms a nm² in the last 30, unless they swing. A swing's mean can depend on the time steps. Si or B that nothing takes up stays adsorbed, so its dose limits itself by assumption. Bare foreign adatoms that are under 1e-20 a site name no solid, unless the face also holds islands of them, or bare carbon chains.", "crowding": "A fragment's binding weakens as in DFT's layers of it, or of one with the same two or more atoms other than H, and steeply beyond the densest, which a small cell can make too sharp for a large ligand. Any other, and NH3, is raised by the layer's spreading pressure times its van der Waals footprint, and if it's volatile by at most its binding. Any attraction in DFT's layers is left out, unless single atoms gather into islands. A gas with a calculated vapour pressure counts as volatile above 1e-4 Pa, a sharp switch that can itself start or stop the growth. Only this cycle's own layers lend their curves, so another cycle on this face may crowd the same fragment differently. A molecule that may lie on top of the layer takes almost no room, so one that evaporates slowly can pile up past a layer. A metal complex's saddle is raised as its reactants are, and any other by the mean of its two sides. There are no hydrogen bonds between unlike species, so NH3 and H2O are hindered too much. In 5678 of our rev-vdW-DF2 calculations of a fragment or a saddle in a layer of another, made after this rule was chosen, the mean rise was 0.52 eV, and 0.80 eV by this rule, whose mean error was 0.50 eV (77% of the rises' mean size). 40% of those layers were of O, CO, Cl or F, and 75% on pure metals. A full layer can jam, since a step's products need their whole size in it, which can give a false lack of growth. Growth can be very sensitive to those sizes: making one residue 7% smaller cut one cycle's a hundredfold, and giving fragments that differ only in H their own sizes, in place of one, moved some onsets by over 200 K, in several functionals alike. The model also assumes that H crowds only H, that bare metal atoms crowd only each other, that a co-reactant's own O, N, halogen, Si, B, Al or Zn species crowd only each other (but for O beside a halide or oxide precursor), and that all the rest crowd each other. In DFT's layers those groups do crowd each other. The assumption stands in for a real layer's defects and for reactions on top of it, so the groups' amounts can add up to more than a real face holds. One further run has a single group. Where a layer was calculated in two cells, and its lone fragment binds more strongly in the wider one than in the narrower, that gain is left out, as is any smaller repulsion."}, "checks_against_measurements": ["This model missed our pass mark against published processes (70% of each outcome right, and temperatures within 50 K, better than guessing their median and 75% in order). So did an earlier version, whose cases guided its changes. It ran at its own doses, on flat faces, and is fitted to no case, but wasn't built blind to any. Growth counted, self-limited or not, at any temperature that the paper tried, unless one foreign solid stayed favoured. The figures are rev-vdW-DF2's. Its new cases are too few for a pass. Of 6 processes that grew the metal, it grew it in 3, but all of those are just old cases with one more dose. In 6 that grew an oxide or a nitride, it grew no metal, but nothing else either. For 7 precursors, its temperatures of decomposition were a mean 219 K from the published ones (42% of the absolute temperature; +162 K with its sign), or 120 K (23%; +40 K) if their carbon can become graphite, against 85 K for guessing their median. Many of the published ones are only upper bounds, and one is disputed. On the old cases, which are no test of the changes, it grew the metal in 19 of the 24 that did (RPBE in 4, and rev-vdW-DF2 in 2 if every adsorbate crowds every other), and wrongly in 3 of the 11 that didn't. It was off by 78 K (16%; +58 K) in 18 lowest reported temperatures of growth, against 47 K for guessing, and by 267 K (50%; +255 K) in 8 of decomposition, or 126 K (24%; +37 K) with graphite, against 86 K. Temperatures outside 50 to 650 °C count as those ends, and without graphite 9 of the 15 precursors didn't decompose below 650 °C. Most of the processes that grew the metal burn the ligands of Ru, Rh or Ir, and none confirms the model's growth from a chloride, or of a silicide or an aluminide.", "Against the tabulated enthalpies of 26 whole reactions of 12 precursors (halides, carbonyls and RuO₄), for each molecule of precursor, the mean absolute error was 1.57 eV (47% of the mean size) in rev-vdW-DF2, 1.59 (47%) in r²SCAN+rVV10, 1.94 (57%) in optB88-vdW and 1.76 (52%) in RPBE. Every one was too far uphill in every method, so the methods' spread doesn't show this error. VASP repeated three of them in all but RPBE, and was a further 0.05 to 0.36 eV uphill (2% to 13% of the error). In rev-vdW-DF2, 93 differences between them of over 0.3 eV (5.1 on average) were 15% off, and 95% had the right sign. So rev-vdW-DF2 missed our pass mark (0.5 eV and 15%). For 3 that burn two precursors' ligands, the mean absolute error was 5.53 eV (8.9% of the mean size) in rev-vdW-DF2, 4.46 (7.1%) in r²SCAN+rVV10, 5.67 (9.1%) in optB88-vdW and 4.88 (7.8%) in RPBE. So rev-vdW-DF2 missed our pass mark (the same).", "Against 15 barriers of small molecules on Ru, Rh, Ir and NiAl, derived from measurements (three are those of functionals that match molecular beams, one of them RPBE), the mean absolute error was 0.41 eV (46% of the mean size) in rev-vdW-DF2, 0.50 (55%) in r²SCAN+rVV10, 0.35 (39%) in optB88-vdW and 0.16 (18%) in RPBE. On average rev-vdW-DF2 put the 7 from the gas 0.56 eV (77%) too low, the 5 splittings on the surface 0.29 eV (31%) too low and the 3 recombinations 0.28 eV (22%) too high. In rev-vdW-DF2, 29 differences between them of over 0.2 eV (0.87 on average) were 58% off, and 86% had the right sign. So rev-vdW-DF2 missed our pass mark (0.2 eV and 25%, with differences under 50% off and 85% right in sign). RPBE met it. Trends between faces are barely tested. No measured case had a halogen, a precursor or a large ligand, or was on Mo or a silicide.", "Against 9 binding energies of H, O and small molecules on Ru, Rh and Ir, derived from measurements, the mean absolute error was 0.33 eV (29% of the mean size) in rev-vdW-DF2, 0.49 (43%) in r²SCAN+rVV10, 0.33 (29%) in optB88-vdW and 0.29 (25%) in RPBE. In rev-vdW-DF2, all of them were too strong. RPBE's error is mostly that of NH₃ and two alkanes, which it binds too weakly or not at all. In rev-vdW-DF2, 7 differences between them of over 0.2 eV (0.61 on average) were 25% off, and 100% had the right sign. So rev-vdW-DF2 missed our pass mark (0.2 eV and 25%, with differences under 50% off and 85% right in sign). Trends between faces are barely tested. No measured case had a halogen, a precursor or a large ligand, or was on Mo or a compound."], "this_network": {"fragments": 55, "steps": {"with a saddle": 84, "with no saddle on their lowest proposed path": 1, "with an estimated top": 3}, "layers": 15}, "how_steps_are_given": "Each functional's list is the reaction energy and the barrier (electronic, in eV), and log10 of the rate constant per second at 200, 300 and 400 °C. All are for the bare face, and count from reactants that lie apart, so crowding changes them. A rate is the constant times each reactant's coverage, and a landing's is for one site at its dose's pressure. The bonds and the prefactor are rev-vdW-DF2's, and the prefactor goes with the electronic barrier at 300 °C. The lists of fastest steps rank only scissions, chosen transfers and desorption, and not additions or most other reverse steps, which may be faster.", "cycle": {"simulation": "rev-vdW-DF2's at 400 °C", "outcome": "no growth of Mo, with solid Si favoured", "route": "A closed route for one unit of film, which doesn't run at any useful rate. It's pieced together from the commonest steps in any of that simulation's cycles, with a preference for taking up a co-reactant and for ordinary by-products.", "net": {"reaction": "Mo(N(CH3)2)4(g) + 8/3 SiH4(g) → Mo(s) + 8/3 SiH3N(CH3)2(g) + 2/3 N2(g) + 8/3 CH4(g)", "electronic energy, and free energy at 200, 300 and 400 °C with each gas at 1 bar, in eV": {"rev-vdW-DF2": [-3.76, -5.43, -5.79, -6.15], "r²SCAN+rVV10": [-3.97, -5.64, -6.0, -6.36], "optB88-vdW": [-3.59, -5.27, -5.63, -5.99], "RPBE": [-4.18, -5.85, -6.22, -6.57]}, "agreement": "The functionals agree on the sign at 300 °C, where they differ by up to 0.59 eV, or 10% of its mean size.", "by_other_methods": {"about": "Enthalpy at 298 K, partly from measurement. The gases and the solid's free atoms are in each method, in Gaussians, with rev-vdW-DF2's vibrations. The atoms condense by their elements' measured enthalpies of sublimation (CRC Handbook, 2000), and a compound forms from its elements in rev-vdW-DF2. It has no spin–orbit coupling, whose lowering of a heavy atom would put deposition further downhill. No rate or simulation uses it. Against the tabulated enthalpies of 12 reductions of gaseous halides and oxides by H₂, the mean absolute error was 0.46 eV (20% of the mean size) in ωB97M-V, 0.55 (23%) in ωB97M(2) and 0.35 (15%) in CCSD(T). So ωB97M-V missed our pass mark (0.5 eV and 15%). On the 26 reactions by which the slabs' methods were checked, the mean absolute error was 0.72 eV (21% of the mean size) in ωB97M-V, 0.85 (25%) in ωB97M(2) and 0.32 (9.4%) in CCSD(T). On the 3 that burn ligands, the mean absolute error was 1.68 eV (2.7% of the mean size) in ωB97M-V, 1.68 (2.7%) in ωB97M(2) and 0.32 (2.1%) in CCSD(T) (on the 1 that gave a value). No scored case had Rh or Ir.", "enthalpy_at_25_°C_eV": {"CCSD(T)": -4.87, "ωB97M-V": -5.08, "ωB97M(2)": -4.71}}}, "doses": [{"dose": "Mo(N(CH3)2)4", "sum": "Mo(N(CH3)2)4(g) + 8/3 Si* → Mo(s) + 8/3 SiH3N(CH3)2(g) + 2/3 N2(g) + 4/3 C2*", "steps": [{"step": "Mo(N(CH3)2)4(g) → Mo(N(CH3)2)4*", "rev-vdW-DF2": [-4.01, 0.0, 3.7, 3.6, 3.6], "r²SCAN+rVV10": [-4.4, 0.0, 3.7, 3.6, 3.6], "optB88-vdW": [-3.98, 0.0, 3.7, 3.6, 3.6], "RPBE": [-0.48, 0.0, -0.5, -1.3, -1.8]}, {"step": "Mo(N(CH3)2)4* → Mo(N(CH3)2)3* + N(CH3)2*", "rev-vdW-DF2": [-1.55, 0.05, 12.4, 12.5, 12.6], "r²SCAN+rVV10": [-1.57, 0.05, 12.4, 12.5, 12.5], "optB88-vdW": [-1.57, 0.04, 12.5, 12.6, 12.6], "RPBE": [-2.1, 0.0, 13.0, 13.1, 13.1], "bonds_at_the_saddle": "Mo–N 2.77 Å", "log10_prefactor": 12.9}, {"step": "Mo(N(CH3)2)3* → Mo(N(CH3)2)2* + N(CH3)2*", "rev-vdW-DF2": [-0.82, 0.54, 7.4, 8.4, 9.0], "r²SCAN+rVV10": [-0.87, 0.54, 7.3, 8.3, 9.0], "optB88-vdW": [-0.78, 0.54, 7.3, 8.3, 9.0], "RPBE": [-0.64, 0.5, 7.8, 8.7, 9.3], "bonds_at_the_saddle": "Mo–N 2.90 Å", "log10_prefactor": 13.1}, {"step": "Mo(N(CH3)2)2* → Mo(CH3NCH2)(N(CH3)2)* + H*", "rev-vdW-DF2": [-0.77, 0.82, 5.5, 6.7, 7.5], "r²SCAN+rVV10": [-0.88, 0.84, 5.3, 6.5, 7.4], "optB88-vdW": [-0.64, 0.95, 4.1, 5.6, 6.6], "RPBE": [-0.55, 1.03, 3.3, 4.9, 6.0], "bonds_at_the_saddle": "C–H 1.37 Å", "log10_prefactor": 13.9}, {"step": "Mo(CH3NCH2)(N(CH3)2)* → Mo(N(CH3)2)* + CH3NCH2*", "rev-vdW-DF2": [0.54, 0.98, 2.6, 4.5, 5.8], "r²SCAN+rVV10": [0.56, 1.04, 2.1, 4.0, 5.3], "optB88-vdW": [0.53, 0.95, 2.9, 4.7, 6.0], "RPBE": [0.47, 0.94, 3.2, 4.9, 6.1], "bonds_at_the_saddle": "Mo–N 2.92 Å", "log10_prefactor": 13.1}, {"step": "Mo(N(CH3)2)* → Mo* + N(CH3)2*", "rev-vdW-DF2": [-0.13, 0.48, 7.9, 8.7, 9.4], "r²SCAN+rVV10": [-0.15, 0.46, 8.1, 9.0, 9.5], "optB88-vdW": [-0.12, 0.48, 7.9, 8.7, 9.3], "RPBE": [-0.07, 0.55, 7.1, 8.1, 8.8], "bonds_at_the_saddle": "Mo–N 2.54 Å", "log10_prefactor": 13.0}, {"step": "N(CH3)2* → CH3NCH2* + H*", "times": "1/3", "rev-vdW-DF2": [-0.8, 0.67, 7.1, 8.1, 8.8], "r²SCAN+rVV10": [-0.91, 0.65, 7.3, 8.3, 8.9], "optB88-vdW": [-0.7, 0.78, 5.9, 7.1, 8.0], "RPBE": [-0.68, 0.76, 6.1, 7.3, 8.1], "bonds_at_the_saddle": "C–H 1.40 Å", "log10_prefactor": 14.0}, {"step": "CH3NCH2* → CH3NCH* + H*", "times": "4/3", "rev-vdW-DF2": [-0.65, 0.35, 10.7, 11.2, 11.5], "r²SCAN+rVV10": [-0.75, 0.35, 10.7, 11.2, 11.5], "optB88-vdW": [-0.62, 0.38, 10.4, 10.9, 11.3], "RPBE": [-0.59, 0.38, 10.4, 10.9, 11.3], "bonds_at_the_saddle": "C–H 1.55 Å", "log10_prefactor": 14.3}, {"step": "CH3NCH* → CH3N* + CH*", "times": "4/3", "rev-vdW-DF2": [-1.0, 0.79, 5.2, 6.6, 7.6], "r²SCAN+rVV10": [-1.09, 0.85, 4.6, 6.1, 7.2], "optB88-vdW": [-1.04, 0.75, 5.6, 7.0, 7.9], "RPBE": [-1.05, 0.79, 5.2, 6.6, 7.6], "bonds_at_the_saddle": "C–N 1.96 Å", "log10_prefactor": 13.5}, {"step": "CH3N* → CH2N* + H*", "times": "4/3", "rev-vdW-DF2": [-0.17, 0.48, 8.4, 9.0, 9.5], "r²SCAN+rVV10": [-0.22, 0.47, 8.4, 9.0, 9.5], "optB88-vdW": [-0.12, 0.54, 7.6, 8.4, 9.0], "RPBE": [-0.05, 0.58, 7.2, 8.1, 8.7], "bonds_at_the_saddle": "C–H 1.56 Å", "log10_prefactor": 13.2}, {"step": "CH2N* → HCN* + H*", "times": "4/3", "rev-vdW-DF2": [-0.71, 0.38, 10.4, 10.9, 11.2], "r²SCAN+rVV10": [-0.86, 0.31, 11.2, 11.5, 11.8], "optB88-vdW": [-0.62, 0.48, 9.3, 10.0, 10.5], "RPBE": [-0.59, 0.49, 9.3, 9.9, 10.4], "bonds_at_the_saddle": "C–H 1.35 Å", "log10_prefactor": 14.2}, {"step": "HCN* → CN* + H*", "times": "4/3", "rev-vdW-DF2": [-0.12, 1.12, 2.9, 4.8, 6.1], "r²SCAN+rVV10": [-0.18, 1.14, 2.7, 4.6, 5.9], "optB88-vdW": [-0.11, 1.14, 2.7, 4.6, 5.9], "RPBE": [-0.08, 1.16, 2.5, 4.4, 5.8], "bonds_at_the_saddle": "C–H 1.65 Å", "log10_prefactor": 14.6}, {"step": "CN* → C* + N*", "times": "4/3", "rev-vdW-DF2": [-0.51, 1.45, -1.8, 0.8, 2.7], "r²SCAN+rVV10": [-0.58, 1.51, -2.5, 0.3, 2.2], "optB88-vdW": [-0.52, 1.43, -1.6, 1.0, 2.8], "RPBE": [-0.43, 1.41, -1.4, 1.2, 3.0], "bonds_at_the_saddle": "C–N 1.88 Å", "log10_prefactor": 13.6}, {"step": "CH* → C* + H*", "times": "4/3", "rev-vdW-DF2": [-0.01, 1.11, 2.3, 4.2, 5.5], "r²SCAN+rVV10": [-0.03, 1.18, 1.5, 3.5, 4.9], "optB88-vdW": [0.04, 1.17, 1.6, 3.6, 5.0], "RPBE": [0.16, 1.24, 0.9, 3.0, 4.5], "bonds_at_the_saddle": "C–H 1.53 Å", "log10_prefactor": 13.9}, {"step": "2 C* → C2*", "times": "4/3", "rev-vdW-DF2": [-0.13, 1.65, -4.3, -1.3, 0.9], "r²SCAN+rVV10": [-0.1, 1.72, -5.0, -1.9, 0.4], "optB88-vdW": [-0.21, 1.57, -3.5, -0.6, 1.4], "RPBE": [-0.35, 1.39, -1.5, 1.1, 2.8], "bonds_at_the_saddle": "C–C 2.06 Å", "log10_prefactor": 13.2}, {"step": "2 N* → N2*", "times": "2/3", "rev-vdW-DF2": [1.97, 2.59, -13.7, -8.9, -5.6], "r²SCAN+rVV10": [2.1, 2.78, -15.8, -10.7, -7.0], "optB88-vdW": [2.07, 2.63, -14.1, -9.3, -5.8], "RPBE": [2.01, 2.6, -13.8, -9.0, -5.6], "bonds_at_the_saddle": "N–N 1.82 Å", "log10_prefactor": 13.8}, {"step": "N2* → N2(g)", "times": "2/3", "rev-vdW-DF2": [1.61, 1.61, -0.6, 2.4, 4.4], "r²SCAN+rVV10": [1.8, 1.8, -2.6, 0.7, 3.0], "optB88-vdW": [1.5, 1.5, 0.6, 3.3, 5.2], "RPBE": [0.78, 0.78, 8.3, 9.7, 10.6], "log10_prefactor": 16.5}, {"step": "Mo* → Mo(s)", "reaction_energy_eV": {"rev-vdW-DF2": -1.12, "r²SCAN+rVV10": -1.18, "optB88-vdW": -1.03, "RPBE": -0.99}}, {"step": "Si* + H* → SiH*", "times": "8/3", "rev-vdW-DF2": [0.37, 0.7, 6.2, 7.5, 8.4], "r²SCAN+rVV10": [0.38, 0.79, 5.2, 6.7, 7.7], "optB88-vdW": [0.34, 0.69, 6.3, 7.5, 8.4], "RPBE": [0.27, 0.68, 6.4, 7.6, 8.5], "bonds_at_the_saddle": "Si–H 2.07 Å", "log10_prefactor": 13.6}, {"step": "SiH* + 3 H* → SiH4*, with no saddle by assumption", "times": "8/3", "note": "Many starts of SiH4* fell apart as they relaxed on the learned potential PET-MAD, so the simulation lets it split and rejoin with no saddle, beside any path that has one. DFT didn't test that.", "reaction_energy_eV": {"rev-vdW-DF2": 1.16, "r²SCAN+rVV10": 1.28, "optB88-vdW": 1.14, "RPBE": 1.11}}, {"step": "SiH4* → SiH3* + H*", "times": "8/3", "note": "Its lowest proposed path had no saddle. Any further barrier is the height of a pose on that path over the lowest one.", "rev-vdW-DF2": [-0.37, 0.0, 13.0, 13.1, 13.1], "r²SCAN+rVV10": [-0.39, 0.0, 13.0, 13.1, 13.1], "optB88-vdW": [-0.36, 0.0, 13.0, 13.1, 13.1], "RPBE": [-0.36, 0.0, 13.0, 13.1, 13.1], "log10_prefactor": 13.1}, {"step": "N(CH3)2* + SiH3* → SiH3N(CH3)2*", "times": "8/3", "rev-vdW-DF2": [0.19, 0.69, 5.0, 6.4, 7.3], "r²SCAN+rVV10": [0.21, 0.74, 4.4, 5.9, 6.9], "optB88-vdW": [0.17, 0.68, 5.1, 6.4, 7.3], "RPBE": [0.17, 0.63, 5.6, 6.8, 7.7], "bonds_at_the_saddle": "N–Si 2.60 Å", "log10_prefactor": 12.4}, {"step": "SiH3N(CH3)2* → SiH3N(CH3)2(g)", "times": "8/3", "rev-vdW-DF2": [3.0, 3.0, -12.8, -7.3, -3.5], "r²SCAN+rVV10": [3.34, 3.34, -16.4, -10.3, -6.0], "optB88-vdW": [2.87, 2.87, -11.4, -6.2, -2.5], "RPBE": [1.75, 1.75, 0.5, 3.7, 5.9], "log10_prefactor": 19.1}]}, {"dose": "SiH4", "sum": "8/3 SiH4(g) + 4/3 C2* → 8/3 CH4(g) + 8/3 Si*", "steps": [{"step": "SiH4(g) → SiH4*", "times": "8/3", "rev-vdW-DF2": [-2.45, 0.0, 5.2, 5.1, 5.1], "r²SCAN+rVV10": [-2.78, 0.0, 5.2, 5.1, 5.1], "optB88-vdW": [-2.26, 0.0, 5.2, 5.1, 5.1], "RPBE": [-1.83, 0.0, 5.2, 5.1, 5.1]}, {"step": "C2* → 2 C*", "times": "4/3", "rev-vdW-DF2": [0.13, 1.78, -5.2, -2.0, 0.3], "r²SCAN+rVV10": [0.1, 1.82, -5.6, -2.3, 0.1], "optB88-vdW": [0.21, 1.78, -5.1, -1.9, 0.4], "RPBE": [0.35, 1.74, -4.7, -1.5, 0.7], "bonds_at_the_saddle": "C–C 2.06 Å", "log10_prefactor": 13.7}, {"step": "SiH4* → SiH* + 3 H*, with no saddle by assumption", "times": "8/3", "note": "Many starts of SiH4* fell apart as they relaxed on the learned potential PET-MAD, so the simulation lets it split and rejoin with no saddle, beside any path that has one. DFT didn't test that.", "reaction_energy_eV": {"rev-vdW-DF2": -1.16, "r²SCAN+rVV10": -1.28, "optB88-vdW": -1.14, "RPBE": -1.11}}, {"step": "SiH* → Si* + H*", "times": "8/3", "rev-vdW-DF2": [-0.37, 0.33, 10.1, 10.6, 11.0], "r²SCAN+rVV10": [-0.38, 0.41, 9.3, 9.9, 10.4], "optB88-vdW": [-0.34, 0.35, 9.8, 10.4, 10.8], "RPBE": [-0.27, 0.41, 9.2, 9.9, 10.4], "bonds_at_the_saddle": "Si–H 2.07 Å", "log10_prefactor": 13.5}, {"step": "C* + H* → CH*", "times": "8/3", "rev-vdW-DF2": [0.01, 1.12, 1.5, 3.6, 5.0], "r²SCAN+rVV10": [0.03, 1.21, 0.5, 2.7, 4.3], "optB88-vdW": [-0.04, 1.13, 1.4, 3.5, 4.9], "RPBE": [-0.16, 1.08, 1.9, 3.9, 5.3], "bonds_at_the_saddle": "C–H 1.53 Å", "log10_prefactor": 13.4}, {"step": "CH* + H* → CH2*", "times": "8/3", "rev-vdW-DF2": [0.77, 0.94, 3.1, 4.8, 6.1], "r²SCAN+rVV10": [0.85, 1.01, 2.4, 4.3, 5.6], "optB88-vdW": [0.77, 0.97, 2.8, 4.6, 5.9], "RPBE": [0.75, 0.93, 3.2, 4.9, 6.2], "bonds_at_the_saddle": "C–H 1.51 Å", "log10_prefactor": 13.1}, {"step": "CH2* + H* → CH3*", "times": "8/3", "rev-vdW-DF2": [0.24, 0.89, 3.0, 4.7, 5.9], "r²SCAN+rVV10": [0.32, 1.0, 1.8, 3.7, 5.0], "optB88-vdW": [0.21, 0.9, 2.9, 4.6, 5.8], "RPBE": [0.2, 0.89, 3.0, 4.7, 5.9], "bonds_at_the_saddle": "C–H 1.59 Å", "log10_prefactor": 12.5}, {"step": "CH3* + H* → CH4*", "times": "8/3", "rev-vdW-DF2": [0.81, 1.49, -2.4, 0.4, 2.4], "r²SCAN+rVV10": [0.96, 1.61, -3.6, -0.6, 1.6], "optB88-vdW": [0.68, 1.48, -2.3, 0.5, 2.5], "RPBE": [0.33, 1.39, -1.3, 1.3, 3.2], "bonds_at_the_saddle": "C–H 1.37 Å", "log10_prefactor": 13.6}, {"step": "CH4* → CH4(g)", "times": "8/3", "rev-vdW-DF2": [0.12, 0.12, 11.2, 11.2, 11.2], "r²SCAN+rVV10": [0.16, 0.16, 10.8, 10.9, 10.9], "optB88-vdW": [0.16, 0.16, 10.8, 10.9, 11.0], "RPBE": [-0.08, 0.0, 13.0, 13.0, 12.7], "log10_prefactor": 12.3}]}]}, "competing_reactions": {"fastest_steps_of_each_reactant_and_ligand": {"Mo(N(CH3)2)4*": [{"step": "Mo(N(CH3)2)4* → Mo(N(CH3)2)3* + N(CH3)2*", "values": "as above"}, {"step": "Mo(N(CH3)2)4* → Mo(CH3NCH2)(N(CH3)2)3* + H*", "rev-vdW-DF2": [-1.2, 0.39, 10.0, 10.6, 10.9], "r²SCAN+rVV10": [-1.3, 0.44, 9.6, 10.2, 10.6], "optB88-vdW": [-1.07, 0.45, 9.4, 10.0, 10.5], "RPBE": [-1.12, 0.21, 11.9, 12.1, 12.3], "bonds_at_the_saddle": "C–H 1.51 Å", "log10_prefactor": 14.0}, {"step": "Mo(N(CH3)2)4* + H* → Mo(N(CH3)2)3* + HN(CH3)2*", "rev-vdW-DF2": [-0.8, 1.39, -1.6, 1.0, 2.8], "r²SCAN+rVV10": [-0.75, 1.47, -2.4, 0.3, 2.2], "optB88-vdW": [-0.86, 1.42, -2.0, 0.6, 2.5], "RPBE": [-1.62, 1.33, -1.0, 1.5, 3.2], "bonds_at_the_saddle": "Mo–N 2.28 Å, N–H 1.35 Å", "log10_prefactor": 13.2}, {"step": "Mo(N(CH3)2)4* → Mo(N(CH3)2)4(g)", "rev-vdW-DF2": [4.01, 4.01, -20.4, -13.1, -7.9], "r²SCAN+rVV10": [4.4, 4.4, -24.6, -16.5, -10.9], "optB88-vdW": [3.98, 3.98, -20.1, -12.8, -7.7], "RPBE": [0.48, 0.48, 13.0, 13.1, 13.1], "log10_prefactor": 22.2}], "SiH4*": [{"step": "SiH4* → SiH3* + H*", "values": "as above"}, {"step": "SiH4* → SiH* + 3 H*, with no saddle by assumption", "values": "as above"}, {"step": "SiH4* → SiH4(g)", "rev-vdW-DF2": [2.45, 2.45, -10.3, -5.7, -2.6], "r²SCAN+rVV10": [2.78, 2.78, -13.8, -8.7, -5.1], "optB88-vdW": [2.26, 2.26, -8.3, -4.1, -1.2], "RPBE": [1.83, 1.83, -3.6, -0.2, 2.1], "log10_prefactor": 15.8}], "N(CH3)2*": [{"step": "N(CH3)2* → CH3NCH2* + H*", "values": "as above"}]}, "the_precursor_alone": {"about": "One dose and purge of the precursor on the clean face at 400 °C, in rev-vdW-DF2's simulation.", "gases_given_off_less_taken_up_per_nm2": {"H2(g)": 12, "Mo(N(CH3)2)4(g)": -1.0, "N2(g)": 0.11}, "left_on_each_nm2": {"N*": 3.9, "C2*": 3.8, "C*": 0.65}, "one_of_its_routes": "Mo(N(CH3)2)4(g) → Mo(s) + 12 H2(g) + 4 C2* + 4 N*", "steps": [{"step": "Mo(N(CH3)2)4(g) → Mo(N(CH3)2)4*", "values": "as above"}, {"step": "Mo(N(CH3)2)4* → Mo(N(CH3)2)3* + N(CH3)2*", "values": "as above"}, {"step": "Mo(N(CH3)2)3* → Mo(N(CH3)2)2* + N(CH3)2*", "values": "as above"}, {"step": "Mo(N(CH3)2)2* → Mo(CH3NCH2)(N(CH3)2)* + H*", "values": "as above"}, {"step": "Mo(CH3NCH2)(N(CH3)2)* → Mo(N(CH3)2)* + CH3NCH2*", "values": "as above"}, {"step": "Mo(N(CH3)2)* → Mo* + N(CH3)2*", "values": "as above"}, {"step": "N(CH3)2* → CH3NCH2* + H*", "times": "3", "values": "as above"}, {"step": "CH3NCH2* → CH3NCH* + H*", "times": "4", "values": "as above"}, {"step": "CH3NCH* → CH3N* + CH*", "times": "4", "values": "as above"}, {"step": "CH3N* → CH2N* + H*", "times": "4", "values": "as above"}, {"step": "CH2N* → HCN* + H*", "times": "4", "values": "as above"}, {"step": "HCN* → CN* + H*", "times": "4", "values": "as above"}, {"step": "CN* → C* + N*", "times": "4", "values": "as above"}, {"step": "CH* → C* + H*", "times": "4", "values": "as above"}, {"step": "2 C* → C2*", "times": "4", "values": "as above"}, {"step": "2 H* → H2*, with no saddle by assumption", "times": "12", "note": "Many starts of H2* fell apart as they relaxed on the learned potential PET-MAD, so the simulation lets it split and rejoin with no saddle, beside any path that has one. DFT didn't test that.", "reaction_energy_eV": {"rev-vdW-DF2": 1.01, "r²SCAN+rVV10": 1.13, "optB88-vdW": 0.99, "RPBE": 0.95}}, {"step": "H2* → H2(g)", "times": "12", "rev-vdW-DF2": [0.4, 0.4, 10.5, 11.1, 11.6], "r²SCAN+rVV10": [0.49, 0.49, 9.5, 10.3, 10.9], "optB88-vdW": [0.35, 0.35, 11.0, 11.6, 11.9], "RPBE": [0.21, 0.21, 12.6, 12.8, 13.0], "log10_prefactor": 14.7}, {"step": "Mo* → Mo(s)", "values": "as above"}]}, "by_thermodynamics": {"about": "Each reactant's most favourable overall reaction by itself or with the film, whatever its rate, among the calculated solids and this network's gases, by rev-vdW-DF2's free energy at 300 °C.", "Mo(N(CH3)2)4": {"reaction": "23 Mo(s) + Mo(N(CH3)2)4(g) → 8 Mo2C(s) + 4 Mo2N(s) + 12 H2(g)", "electronic energy, and free energy at 200, 300 and 400 °C with each gas at 1 bar, in eV": {"rev-vdW-DF2": [-6.61, -15.47, -16.73, -18.03], "r²SCAN+rVV10": [-4.98, -13.84, -15.09, -16.4], "optB88-vdW": [-6.14, -14.99, -16.25, -17.55], "RPBE": [-2.38, -11.24, -12.49, -13.79]}, "agreement": "The functionals agree on the sign at 300 °C, where they differ by up to 4.24 eV, or 28% of its mean size."}, "SiH4": {"reaction": "3 Mo(s) + SiH4(g) → Mo3Si(s) + 2 H2(g)", "electronic energy, and free energy at 200, 300 and 400 °C with each gas at 1 bar, in eV": {"rev-vdW-DF2": [-1.44, -1.94, -2.03, -2.13], "r²SCAN+rVV10": [-1.55, -2.05, -2.14, -2.23], "optB88-vdW": [-1.19, -1.69, -1.78, -1.88], "RPBE": [-1.24, -1.74, -1.83, -1.93]}, "agreement": "The functionals agree on the sign at 300 °C, where they differ by up to 0.36 eV, or 19% of its mean size."}}, "decomposition_in_the_gas": {"method": "Single points in Gaussian bases in our DFT code, on PBE0-D3(BJ) structures, for the single steps that a search with the learned potential OrbMol-v2 found likeliest. Saddles have transition-state theory's rates, and bonds that break without one a ceiling, from rejoining at every collision. The rates are for 10 Pa of the vapour in 100 Pa of N2, and are forward ones alone, so less is lost where the products rejoin. Surfaces, chains and routes of several steps aren't counted, and can be far faster. Against 5 measured rates of silanes' and aluminium alkyls' eliminations at high pressure, the rates were off by a mean factor of 18.1 in ωB97M-V, 19.8 in PBE0-D3(BJ) and 86.0 in r²SCAN-D4. As free-energy barriers, in ωB97M-V, 8 differences between them of over 0.2 eV (0.68 on average) were 29% off, and 100% had the right sign. So ωB97M-V missed our pass mark (tenfold, with differences under 50% off and 85% right in sign). No transition metal's rate was checked, nor the slowing at low pressure. These rates aren't in the simulation.", "Mo(N(CH3)2)4": {"fastest_at_400_°C": "Mo(N(CH3)2)4 → Mo(N(CH3)2)3(CH3N) + CH3", "log10 of a ceiling on the calculated channels' forward rate per second at 200, 300 and 400 °C": {"ωB97M-V": [-1.0, 2.5, 5.1], "PBE0-D3(BJ)": [0.7, 4.1, 6.2], "r²SCAN-D4": [4.8, 6.6, 6.8], "ωB97M(2)": [0.7, 4.1, 6.2]}}, "SiH4": {"fastest_at_400_°C": "SiH4 → SiH2 + H2", "doubts": ["This molecule is one of the check's. At 837 °C and high pressure, ωB97M-V's rate for single molecules is 7.4 times too slow."], "log10 of the calculated channels' forward rate per second at 200, 300 and 400 °C": {"ωB97M-V": [-13.9, -9.4, -6.3], "PBE0-D3(BJ)": [-14.8, -10.2, -6.9], "r²SCAN-D4": [-15.2, -10.5, -7.2], "ωB97M(2)": [-14.9, -10.2, -7.0], "CCSD(T)": [-14.4, -9.8, -6.7]}}}}, "simulated_growth": {"about": "Simulated every 25 °C. Growth is the metal's atoms a nm² in the last cycle, and counts from 0.15. It's unlimited, as in chemical vapour deposition, if it's over 30 or if a dose of the precursor by itself still deposits over a quarter as much after 200 to 1,900 s of it, on the shared steps, which lack any traps or routes that this cycle's add. That deposit may then still be changing, by tenfold or more. What one reactant deposits otherwise is named at about that share, and etching is a net loss of the metal. Such rates assume an endless supply of gas. Self-limited growth needn't be saturated, since the cycle may clear the residues that stop a reactant by itself. A window is where growth is self-limited, the metal's share of the deposit is within 9 at.% of the film's, the precursor doesn't go on depositing with its residues, and no foreign solid is named. One is named only if it's favoured at the end of every dose (in unlimited growth, of the precursor's), among the elements and the incomplete set of compounds, nearly all binary, that were calculated. The face also has to hold over one atom a nm² of each of its foreign elements, even if only in whole ligands, so a solid may be favoured within a window too. Of several, the one that gains most for each of its atoms is named, though another may be more stable. All four functionals put every checked deposition from a halide, a carbonyl or RuO4 too far uphill, by about half of its enthalpy's mean size, so a lack of growth, or etching, may be false even where they agree.", "doubt": "The precursor's carbon has no sink in the model's main runs, so any that stays shuts the face, and limits the growth by assumption. A lack of deposition by the precursor alone, or a window's upper end, is therefore no sign that it's stable. In the other limit, if its carbon can also become graphite with no barrier, which may be too easy, the precursor alone first goes on depositing at 525 °C in rev-vdW-DF2. Only bare C atoms and chains become graphite, so any other fragments can jam the face, and delay that by over 100 K.", "rev-vdW-DF2": {"outcomes": {"50 to 650 °C": "no growth of Mo, with solid Si favoured"}, "°C": [100, 150, 200, 250, 300, 350, 400], "Mo in a cycle": [0, 0, 0, 0, 0, 0, 0], "Mo from the precursor alone, with no sink for its carbon": [0, 0, 0, 0, 0, 0, 0], "Mo from the precursor alone, if its residues can form solids, and its carbon graphite, with no barrier": [0.0064, 0, 0, 0, 0, 0, 0], "C left in broken ligands by its first dose": [9.6, 9.5, 8.9, 8.9, 8.8, 8.6, 8.3], "at_400_°C_where_the_cycles_give_no_growth": {"left_on_each_nm2": {"Si*": 18, "C2*": 3.9, "N*": 3.0, "C*": 0.92}, "most_limiting_step": "The face is still slowly filling with C, of which the doses remove less than they bring."}}, "r²SCAN+rVV10": {"outcomes": {"50 to 650 °C": "no growth of Mo, with solid Si favoured"}, "°C": [100, 150, 200, 250, 300, 350, 400], "Mo in a cycle": [0, 0, 0, 0, 0, 0, 0], "Mo from the precursor alone, with no sink for its carbon": [0, 0, 0, 0, 0, 0, 0], "Mo from the precursor alone, if its residues can form solids, and its carbon graphite, with no barrier": [0, 0, 0, 0, 0, 0, 0], "C left in broken ligands by its first dose": [8.2, 11, 9.1, 8.9, 8.9, 8.8, 8.7], "at_400_°C_where_the_cycles_give_no_growth": {"left_on_each_nm2": {"Si*": 18, "C2*": 3.9, "N*": 3.4, "C*": 0.37}, "most_limiting_step": "The face is still slowly filling with C, of which the doses remove less than they bring."}}, "optB88-vdW": {"outcomes": {"50 to 650 °C": "no growth of Mo, with solid Si favoured"}, "°C": [100, 150, 200, 250, 300, 350, 400], "Mo in a cycle": [0, 0, 0, 0, 0, 0, 0], "Mo from the precursor alone, with no sink for its carbon": [0, 0, 0, 0, 0, 0, 0], "Mo from the precursor alone, if its residues can form solids, and its carbon graphite, with no barrier": [0.027, 0, 0, 0, 0, 0, 0], "C left in broken ligands by its first dose": [10, 9.2, 8.9, 8.9, 8.8, 8.6, 8.1], "at_400_°C_where_the_cycles_give_no_growth": {"left_on_each_nm2": {"Si*": 18, "C2*": 3.7, "N*": 3.1, "C*": 1.1}, "most_limiting_step": "The face is still slowly filling with C, of which the doses remove less than they bring."}}, "RPBE": {"outcomes": {"50 to 650 °C": "no growth of Mo, with solid Si favoured"}, "°C": [100, 150, 200, 250, 300, 350, 400], "Mo in a cycle": [0, 0, 0, 0, 0, 0, 0], "Mo from the precursor alone, with no sink for its carbon": [0, 0, 0, 0, 0, 0, 0], "Mo from the precursor alone, if its residues can form solids, and its carbon graphite, with no barrier": [0, 0, 0, 0, 0, 0, 0], "C left in broken ligands by its first dose": [2.9, 2.5, 2.5, 2.6, 2.0, 1.5, 1.1], "at_400_°C_where_the_cycles_give_no_growth": {"left_on_each_nm2": {"Si*": 18, "N*": 1.8, "C2*": 1.7, "C*": 0.12}, "most_limiting_step": "The face is still slowly filling with C and N, of which the doses remove less than they bring."}}, "rev-vdW-DF2, if every adsorbate crowds every other": {"50 °C": "no growth of Mo, with solid SiC favoured", "75 to 150 °C": "no growth of Mo, with solid C favoured", "175 to 650 °C": "no growth of Mo, with solid MoSi2 favoured"}}, "one_simulated_cycle": {"about": "Cycle 100 of rev-vdW-DF2's simulation at 400 °C, on each nm². Only the largest amounts are given.", "doses": [{"dose": "Mo(N(CH3)2)4", "gases_given_off_less_taken_up": {"H2(g)": 0.0071}, "left_after_its_purge": {"Si*": 18, "C2*": 3.9, "N*": 3.0, "C*": 0.91}}, {"dose": "SiH4", "gases_given_off_less_taken_up": {}, "left_after_its_purge": {"Si*": 18, "C2*": 3.9, "N*": 3.0, "C*": 0.92}}]}, "simulated_window_up_to_400_°C": {"rev-vdW-DF2": "none", "r²SCAN+rVV10": "none", "optB88-vdW": "none", "RPBE": "none", "agreement": "No functional has one.", "rev-vdW-DF2, if every adsorbate crowds every other": "none"}}